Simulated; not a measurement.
{"formula": "Sc4Co3Au", "space_group": "P4/mmm", "property": "magnetocrystalline anisotropy and orbital moments", "method": {"name": "r²SCAN with spin–orbit coupling, in the projected form, by second variation, summed by tetrahedra", "program": "dft", "known_error": "On 20 ferromagnetic metals in our tests, given their measured structures and orders, it had the measured easy direction for 16 and the anisotropy constant within a factor of two for 10, but another order can reverse its sign. r²SCAN has no unique form for spins that can tilt. On 60 random magnets with small cells, in the DFT code but with smearing, older PAW data and coarser k-meshes, the spin–orbit part in its multicollinear form, which we trust less, differed from the projected form's by a median of 21%, and had the other sign for 6. In the projected form, second variation came within 10% of self-consistent runs for 56 of the 58 of those that had both."}, "notes": ["With so heavy an element, second variation can be a third off a self-consistent result.", "The anisotropy is for 0 K, and includes the dipolar energy. We haven't tested the orbital moments against measurements.", "An element's sites are numbered as they come in the structure.", "The remaining notes are on the crystal's structure and ground state.", "r²SCAN puts the magnetic metals Cr, Fe and Co too low in energy beside many of their compounds, so one that has been made can seem unstable, most of all where that element is among its competing phases.", "r²SCAN can give a metal moments that are too large, or that the real one lacks, and can choose the wrong order."], "caution": "Some of these results are doubtful; see the notes after them.", "values": {"anisotropy_constant_MJ_per_m3": -0.061, "anisotropy_energy_meV_per_magnetic_atom": -0.017, "easy_plane_at_right_angles_to": "c", "direction_is_clear_of_the_k_point_error": false, "spin_magnetisation_T": 0.18, "orbital_moments_μB": {"spins along c": {"Sc": -0.015, "Co1": 0.05, "Co2": 0.053, "Co3": 0.047, "Au": 0.023}, "spins along a": {"Sc": -0.02, "Co1": 0.048, "Co2": 0.05, "Co3": 0.048, "Au": 0.022}}}, "structure": {"cell": {"a": 4.542, "c": 6.479}, "sites": [["Sc", "4i", 0, 0.5, 0.2369], ["Co", "1a", 0, 0, 0], ["Co", "1b", 0, 0, 0.5], ["Co", "1c", 0.5, 0.5, 0], ["Au", "1d", 0.5, 0.5, 0.5]], "relaxed_in": "r²SCAN", "starting_structure": "a calculated one from the Alexandria database"}, "ground_state": {"method": "r²SCAN", "program": "dft", "energy_above_hull_meV_per_atom": 6, "magnetic_order": "ferromagnetic"}, "notes_on_the_results": {"notes": ["Spin–orbit coupling is added to the collinear state by second variation. In r²SCAN the spin moments within atomic spheres are Sc −0.26, Co1 1.37, Co2 1.57, Co3 1.43 μB.", "The spins come out lying in the plane at right angles to c. Along c they cost 0.0169 meV per magnetic atom more, so K = −0.061 MJ/m³, to within about 0.125 from the k-points and how they are summed. K is too near its error, so which direction is easier isn't settled.", "In meV per magnetic atom, the energy along a less that along c is made of −0.086 from spin–orbit coupling in second variation with smearing, +0.069 from removing the smearing and +0.000 from the dipolar fields between the atoms (without a sample's shape). Half the change in each element's spin–orbit energy is Sc −0.023, Co +0.031, Au −0.199. That splits what two elements cause together equally between them, and would add up to the first part if second order were exact. Here the shares add up to −0.191, which is far from it, so they are at best a rough guide to which element causes the anisotropy.", "Orbital moments are means over a site's atoms, projected on orthogonalised (Löwdin) atomic orbitals, in second variation, and positive where parallel to the atom's spin.", "The anisotropy field 2|K|/M would be 0.86 T, but no field, magnetic hardness or energy product is given as a value, since K's sign isn't settled.", "The dipolar part is summed over the spin density of the run without spin–orbit coupling. It leaves out each atom's field on itself, taking an atom to be all the points that lie nearest to it. With touching spheres as the atoms, it would be −0.0002 meV per magnetic atom, in place of +0.0000.", "In its projected form, r²SCAN sees the spin density only along the direction that is being tested, so a tilt of the spins away from that direction has no exchange field.", "By the DFT code's own check, second variation's spin–orbit part may be off even in sign, through terms of higher order in the coupling or too coarse a k-mesh.", "The finest k-mesh has 6,912 points. The directions' energies are summed on it by tetrahedra, which have no smearing but converge more slowly with the k-mesh. The density, the spin and orbital moments and the elements' shares have a Gaussian smearing of 0.1 eV. The PAW data and the cutoff, of 561 eV, are the defaults of the DFT code."]}, "run_times": {"this_property": ["r²SCAN single point (8 atoms, 256 k-points, spin-polarised): 36 s on 4 vCPUs (Intel Xeon).", "NumPy and SciPy, dipolar sum over the spin density: 6 s on 4 vCPUs (Intel Xeon).", "r²SCAN single point with force-theorem magnetic anisotropy, continued from the converged state, 2 runs (8 atoms, 256 k-points, spin-polarised): 4.6 min (2,048-point k-mesh for the non-self-consistent bands) and 11 min (6,912-point k-mesh for the non-self-consistent bands) on 4 vCPUs (Intel Xeon).", "Together these used 64 vCPU-minutes."]}}